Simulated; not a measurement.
{"step": "Al(CH3)F* → Al(CH3)* + F*", "face": "Rh(111)", "about": "Part of a network of reactions for the thermal atomic layer deposition of Rh on itself. The slab was cut from the crystal at rev-vdW-DF2's lattice (a = 3.811 Å), and is 6.6 Å thick, with its lowest 50% of atoms held. In rev-vdW-DF2's tests of this slab with Cl, CO and an adatom, a finer k-mesh than the energies' moved an energy of adsorption by up to 0.01 eV (0.6%), a wider cell (where the site was the same) by 0.04 eV (2.1%), and more held layers by 0.06 eV (3.0%), where the percentages are of those energies' mean size. The clean slab has no moment in rev-vdW-DF2, but r²SCAN+rVV10 has a magnetic state that is 3 meV an atom lower, which isn't used.", "method": "Plane-wave PAW DFT in our DFT code. rev-vdW-DF2 made the structures and vibrations, from starts that learned potentials proposed, and r²SCAN+rVV10, optB88-vdW and RPBE are single points on those structures. optB88-vdW is close kin to rev-vdW-DF2, so their agreement shows little, and RPBE has no dispersion, so it binds large fragments too weakly. A star marks what is adsorbed. Each fragment is alone in its cell on a clean face, where a film that grows is crowded and rough. Energies are electronic, with no zero-point energy unless they say so. The slab is Rh64, with its lowest 32 atoms held, in a cell of 1.01 nm² by 25 Å, with a dipole correction. Its k-mesh is 2×2 shifted for structures and 3×3 shifted for energies, which are extrapolated from a Gaussian smearing of 0.2 eV. Each energy had a search for lower electronic states. rev-vdW-DF2's also tested for a magnet, and the other methods have spin only where it found one. Wavenumbers are with the slab held still, so by the reduced mass the stretch of a bond to one of its atoms is too low, by up to about half where that atom is much the lighter. Reactants and products are each at their lowest found, and apart, from runs that aren't among those timed here. Atoms count as bonded within 1.22 times the sum of their covalent radii plus 0.1 Å, and hollows of different stacking aren't told apart.", "search": "The learned potential PET-MAD began 18 scans and 40 guesses with the bonds half made, and refined the lowest, which it also tried at 24 other places. Another learned potential climbed from 32 copies of the lowest tops. DFT tried 3 of the lowest paths, and a lower one may exist. Moves between sites and conformers are taken to be faster than the step. One calculator jumped between all these structures, which is the likely cause of any warning on its trajectory's energy.", "known_errors": ["Against 15 barriers of small molecules on Ru, Rh, Ir and NiAl, derived from measurements (three are those of functionals that match molecular beams, one of them RPBE), the mean absolute error was 0.41 eV (46% of the mean size) in rev-vdW-DF2, 0.50 (55%) in r²SCAN+rVV10, 0.35 (39%) in optB88-vdW and 0.16 (18%) in RPBE. On average rev-vdW-DF2 put the 7 from the gas 0.56 eV (77%) too low, the 5 splittings on the surface 0.29 eV (31%) too low and the 3 recombinations 0.28 eV (22%) too high. In rev-vdW-DF2, 29 differences between them of over 0.2 eV (0.87 on average) were 58% off, and 86% had the right sign. So rev-vdW-DF2 missed our pass mark (0.2 eV and 25%, with differences under 50% off and 85% right in sign). RPBE met it. Trends between faces are barely tested. No measured case had a halogen, a precursor or a large ligand, or was on Mo or a silicide.", "In all 26 whole reactions that were checked against tabulated enthalpies (of metal halides, carbonyls and RuO₄), all four methods put the way from the gaseous precursor to the film too far uphill, by a mean 1.6 to 1.9 eV a molecule (47% to 57% of the mean size). Their spread doesn't show this error, and how it's shared among the steps is unknown.", "A random 162 steps were searched again on PET-MAD alone, about three times as hard and from another seed. In rev-vdW-DF2 its top was over 0.1 eV lower (about 14% of a typical barrier) in 24, and that much higher in 11. Only 10 of the lower ones were converged saddles that lead to the products, and those were at most 0.5 eV lower.", "As a test of the program alone, VASP made r²SCAN+rVV10 single points on the same structures for 1099 steps of smaller fragments without spin. Its barriers differed from our DFT code's by a mean 0.004 eV (0.6% of their mean size), and by at most 0.03."], "outcome": "The top is a saddle that was converged on DFT's forces, with a negative curvature along its mode. DFT relaxations from its two sides gave the structures before and after it. Those could stop at 0.05 eV/Å, so either may be a shelf and no true minimum.", "top_above_the_reactants_eV": {"rev-vdW-DF2": 1.46, "r²SCAN+rVV10": 1.53, "optB88-vdW": 1.43, "RPBE": 1.3, "range": "0.23 eV, 16% of their mean size (0.10 eV without RPBE)"}, "reaction_energy_eV": {"rev-vdW-DF2": 1.36, "r²SCAN+rVV10": 1.36, "optB88-vdW": 1.34, "RPBE": 1.27, "range": "0.09 eV, 7% of their mean size (0.02 eV without RPBE)", "signs": "agree"}, "rates": {"about": "By transition-state theory, at kT/h over the highest in free energy of the top and the two sides, with no tunnelling, diffusion or count of equivalent paths. Where two fragments meet, a constant is per site, and is to be multiplied by both coverages. The adsorbate's atoms vibrate harmonically on a rigid slab, with imaginary modes and those under 50 cm⁻¹ raised to that, which understates the entropy of what is loosely bound.", "°C": [200, 300, 400], "forward": {"rev-vdW-DF2_zero_point_change_to_the_top_eV": -0.03, "rev-vdW-DF2_prefactor_over_the_top_at_300_°C_per_s": "3.0e+13", "log10_rate_constant_per_s": {"rev-vdW-DF2": [-1.8, 0.9, 2.8], "r²SCAN+rVV10": [-2.6, 0.2, 2.2], "optB88-vdW": [-1.5, 1.2, 3.0], "RPBE": [-0.2, 2.3, 4.0], "range": [2.4, 2.1, 1.8], "range_without_RPBE": [1.1, 1.0, 0.8]}}, "backward": {"rev-vdW-DF2_zero_point_change_to_the_top_eV": -0.01, "rev-vdW-DF2_prefactor_over_the_top_at_300_°C_per_s": "8.8e+12", "log10_rate_constant_per_s": {"rev-vdW-DF2": [12.0, 12.1, 12.3], "r²SCAN+rVV10": [11.1, 11.5, 11.7], "optB88-vdW": [12.1, 12.3, 12.4], "RPBE": [12.7, 12.7, 12.8], "range": [1.6, 1.2, 1.1], "range_without_RPBE": [1.0, 0.8, 0.7]}}}, "in_rev-vdW-DF2": {"apart": {"Al(CH3)F*": "Al to 3 Rh; C to 1 Rh", "Al(CH3)*": "Al to 3 Rh", "F*": "F to 3 Rh"}, "along_the_path": {"before": {"eV_against_the_top_on_the_structures_mesh": -1.1, "parting_Al1–F6_Å": 1.73, "bonded": "Al to 3 Rh"}, "top": {"eV_against_the_top_on_the_structures_mesh": 0.0, "parting_Al1–F6_Å": 3.7, "bonded": "Al to 3 Rh; F to 1 Rh"}, "after": {"eV_against_the_top_on_the_structures_mesh": -0.12, "parting_Al1–F6_Å": 4.18, "bonded": "Al to 3 Rh; F to 3 Rh"}}, "at_the_top": {"bonds_to_the_slab_Å": {"Al1–Rh(s)": [2.48, 2.48, 2.49], "F6–Rh(s)": [1.99]}, "own_bonds_Å": {"Al1–C2": 1.95, "C2–H3": 1.1, "C2–H4": 1.1, "C2–H5": 1.1}, "bader_charge_e": 0.67, "bader_charges_e": {"Al1": 1.93, "C2": -0.73, "H3": 0.04, "H4": 0.02, "H5": 0.02, "F6": -0.61}, "work_function_eV": {"clean": 5.43, "with_it": 5.34}, "d_band_centre_of_the_bonded_atoms_when_clean_eV": -1.77, "largest_move_of_a_slab_atom_Å": 0.06, "wavenumbers_cm-1": "77i 53 54 61 61 134 140 247 424 631 633 647 1149 1388 1391 2940 3028 3029", "structure_Å": "Al1 0.00 0.00 1.92; C2 -0.09 0.03 3.87; H3 -1.03 0.53 4.17; H4 -0.09 -0.99 4.28; H5 0.76 0.58 4.29; F6 -3.41 1.45 1.91; Rh(s) -1.36 -0.82 0.02; Rh(s) 1.41 -0.80 0.04; Rh(s) 0.03 1.60 0.03; Rh(s) -2.68 1.56 0.06"}}, "run_times": ["a search for a fragment's poses with the learned potential PET-MAD (70 atoms): 413 s on 16 vCPUs (Intel Xeon).", "a search for a step's saddles with the learned potential PET-MAD (70 atoms): 761 s on 16 vCPUs (AMD EPYC).", "rev-vdW-DF2 search for a saddle and its ends in our DFT code, with the learned potential PET-MAD choosing the steps (70 atoms): 707 s on 16 vCPUs (AMD EPYC).", "rev-vdW-DF2 relaxation of a slab in our DFT code (64 atoms): 27 s on 16 vCPUs (AMD EPYC).", "rev-vdW-DF2 single point on a slab in our DFT code, with a search for lower electronic states, 3 runs (64 to 70 atoms): 18 to 289 s each on 16 vCPUs (AMD EPYC).", "r²SCAN+rVV10 single point on a slab in our DFT code, with a search for lower electronic states, 2 runs (64 to 70 atoms): 101 to 774 s each on 16 vCPUs (AMD EPYC, Intel Xeon).", "optB88-vdW single point on a slab in our DFT code, with a search for lower electronic states, 2 runs (64 to 70 atoms): 40 to 62 s each on 16 vCPUs (AMD EPYC).", "RPBE single point on a slab in our DFT code, with a search for lower electronic states, 2 runs (64 to 70 atoms): 29 to 252 s each on 16 vCPUs (AMD EPYC, Intel Xeon).", "searches for saddles and their ends with a learned potential, and not DFT (70 atoms): 8 s on one shared H100.", "rev-vdW-DF2 force constants of an adsorbate by finite differences in our DFT code (70 atoms): 711 s on 16 vCPUs (AMD EPYC)."]}